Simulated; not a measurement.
{"formula": "Pd3CuZn", "space_group": "Cmcm", "property": "optical response and colour of a metal", "method": {"name": "r²SCAN", "program": "dft", "known_error": "In our tests on 21 metals, its reflectance near 633 nm missed the measured one by 4 percentage points in the median, but by 19 to 28 in copper, TiN and AuAl₂, and in an earlier test by 38 in VN."}, "notes": ["The spectrum is that of independent particles, without local fields or spin–orbit coupling. The free electrons' damping isn't calculated, but taken as 0.1 eV. The transitions between bands are smeared by 0.1 eV, and their lifetimes, which would smooth peaks and dips, are left out.", "A reflectance is a flat surface's at normal incidence, and the colour is that of its mirror reflection in daylight. They and ε are means over polarisations. The film is free-standing and has that mean ε, and the sunlight is AM1.5G. The sphere is far smaller than the wavelength, and a value for a range is a mean over photon energy.", "r²SCAN puts the filled d bands of Cu too high, so any transitions from them begin too low, in a true metal by some tenths of an eV.", "The lowest plasmon is taken as the first energy at which ε₁ rises through zero with an ε₂ under 2, or under 5 if that zero is sharp."], "values": {"unscreened_plasma_energy_of_free_electrons_eV": 5.39, "least_unscreened_plasma_energy_over_polarisations_eV": 5.09, "polarisation_of_plasmon_and_onset": "along c", "lowest_plasmon_eV": null, "interband_onset_eV": null, "reflectance_percent": {"450 nm": 55, "550 nm": 58, "633 nm": 62, "650 nm": 62}, "permittivity_at_633_nm": {"ε1": -7.7, "ε2": 17}, "interband_ε2": {"0.5 eV": 46, "0.75 eV": 39, "1 eV": 34, "1.25 eV": 27, "1.5 eV": 24, "2 eV": 16, "3 eV": 10, "5 eV": 5.6}, "plasmonic_quality_−ε1/ε2_at_633_nm": 0.46, "colour_CIELAB": {"L*": 81, "a*": 1, "b*": 4, "C*": 4}, "sunlight_absorbed_by_an_opaque_piece_percent": 35, "daylight_through_a_10_nm_film_percent": 28, "width_of_hyperbolic_range_eV": 0.0, "absorption_of_a_small_sphere_in_water_um2_per_um3": {"400 to 700 nm": 20, "700 to 1350 nm": 5.0}, "mean_interband_ε2_from_800_to_2500_nm": 33}, "structure": {"cell": {"a": 4.109, "b": 16.375, "c": 4.113}, "sites": [["Pd", "4c", 0, 0.0579, 0.25], ["Pd", "4c", 0, 0.2499, 0.25], ["Pd", "4c", 0, 0.4423, 0.25], ["Cu", "4c", 0, 0.6522, 0.25], ["Zn", "4c", 0, 0.8476, 0.25]], "relaxed_in": "r²SCAN", "starting_structure": "a calculated one from the Alexandria database"}, "ground_state": {"method": "r²SCAN", "program": "dft", "energy_above_hull_meV_per_atom": 5, "magnetic_order": "none"}, "notes_on_the_results": {"notes": ["The free electrons' plasma energy is 5.39 eV (5.1 along a, 5.1 along b and 5.9 along c). The plasmon is given for light polarised along c, where the crystal conducts best. That polarisation's ε₁ first rises through zero at 6.61 eV, but with an ε₂ of 3.3 that is too damped to count as a plasmon. With such a loss a zero counts only if its width is under a fifth of its energy, and this one's width is 3.95 eV. That polarisation has no plasmon up to 24 eV.", "For light polarised along c, the ε₂ of the transitions between bands is already over 1 at 0.3 eV, the lowest energy that is looked at, so no onset is given.", "At 633 nm, depending on the polarisation, it reflects 61% along a, 64% along b and 60% along c, a contrast of 4 points.", "The absorption of a small sphere of it in water has no strong, clear peak between 0.5 and 5 eV, but rises to 79 μm² per μm³ by 5 eV. The sphere's plasmon needs ε₁ near −3.5 and a small ε₂.", "From 6.60 eV to 6.67 eV, ε₁ is negative for one polarisation and positive for another. But to count as hyperbolic it has to be larger in size than ε₂ in both, and no such range is 0.05 eV wide. Within that stretch it comes nearest at 6.64 eV, where ε is 0.06 + 3.2i along a, −0.05 + 3.0i along b and 0.05 + 3.3i along c."]}, "run_times": {"this_property": ["r²SCAN single point with independent-particle optics (10 atoms, 540 k-points, 270-point k-mesh for the optics, 160 bands, k·p interpolation between the k-points): 3.1 min on 4 vCPUs (AMD EPYC)."]}}